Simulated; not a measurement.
{"formula": "K2CoPt2S4", "space_group": "C2/m", "property": "effective masses", "method": {"name": "r²SCAN without spin–orbit coupling or phonons, as the bare bands' conductivity masses, averaged over each edge's carriers at 300 K", "program": "The DFT code and BoltzTraP2 26.3.1"}, "notes": ["A carrier's mass is the harmonic mean over directions.", "The distance to the next band is the least at one k-point, among the states within 0.1 eV of the edge.", "The masses are averaged over magnetic domains.", "Spin–orbit coupling on its heavy atoms can change the masses markedly.", "The moments are held in their order, which a real crystal may have lost at 300 K. Another order, even of nearly the same energy, can halve or double a heavy mass.", "Values are capped at 50 mₑ. A heavier mass is only rough, and the interpolation's noise can make it far too light.", "The remaining notes are on the crystal's structure and ground state.", "r²SCAN's large moments can open a gap in a chalcogenide or pnictide of Fe, Co or Ni that is really a metal, as FeSe is, though a real gap may also be over twice as wide.", "r²SCAN can choose the wrong magnetic order, or give one to a crystal that really has none."], "caution": "Some of these results are doubtful; see the notes after them.", "structure": {"cell": {"a": 6.525, "b": 13.071, "c": 5.689, "beta": 120.36}, "sites": [["K", "4g", 0, 0.3433, 0], ["Co", "2a", 0, 0, 0], ["Pt", "2c", 0, 0, 0.5], ["Pt", "2d", 0, 0.5, 0.5], ["S", "8j", 0.1782, 0.1143, 0.3356]], "relaxed_in": "r²SCAN", "starting_structure": "a calculated one, made by putting other elements into a structure from the Materials Project or the Crystallography Open Database and relaxing it with the learned potential PET-OMat"}, "values": {"electron_mass_mₑ": 3.1, "electron_masses_by_direction_mₑ": {"along c": 1.1, "along b": 20, "normal to the bc plane": 21}, "electron_density_of_states_mass_mₑ": 7.0, "effective_density_of_conduction_states_at_300_K_per_cm3": 4.7e+20, "distance_to_the_next_conduction_band_of_its_spin_eV": 0.01, "hole_mass_mₑ": 5.1, "hole_masses_by_direction_mₑ": {"at 5° from [10−1]": 3.1, "at 4° from [101]": 3.9, "along b": "over 50"}, "hole_density_of_states_mass_mₑ": 6.5, "effective_density_of_valence_states_at_300_K_per_cm3": 4.1e+20, "distance_to_the_next_valence_band_of_its_spin_eV": 0.34}, "ground_state": {"method": "r²SCAN", "program": "dft", "energy_above_hull_meV_per_atom": 38, "magnetic_order": "antiferromagnetic", "kind_of_order_is_decided_in_this_method": false}, "notes_on_the_results": {"notes": ["Holes: 3.07 mₑ at 5° from [10−1], 3.93 at 4° from [101] and 180 along b, with a harmonic mean of 5.12. Their density-of-states mass, with all bands and valleys, is 6.47 mₑ. At the edge's own wavevector, the next band of its spin lies 0.54 eV lower. Among the states within 0.1 eV of the edge, that vertical distance falls to about 0.34 eV.", "The gap of these bands, 0.85 eV, is well under HSE06's, 1.93, but HSE06 can overstate the gaps of such compounds, so either may be the nearer.", "The magnetic cell is twice as large as the crystal's primitive cell. That folds the bands, so the next band can be the same one, brought from another wavevector.", "The remaining notes are on the crystal's structure and ground state.", "The crystal's relaxation began in space group Fmmm with 9 atoms in the primitive cell, and didn't keep that symmetry.", "The magnetic order is undecided, since the lowest states are too close to rank with confidence.", "The gap depends on the order: in r²SCAN and on the same k-points, another state, with a net moment of 1.0 μB per formula unit, has a gap that is 0.17 eV narrower."], "on_the_method": {"known_error": "We have no test on magnets or on bands as narrow as its electrons' and holes', whose masses depend strongly on the functional, and whose real carriers often hop as small polarons."}}, "run_times": {"this_property": ["r²SCAN single point with band energies, 6 runs (18 atoms, 128 k-points, spin-polarised): from 48 s (bands at 2 k-points) to 3.5 min (bands at 300 k-points) on 16 vCPUs (Intel Xeon), summing to 13 min.", "BoltzTraP2, band interpolation and Boltzmann transport (18 atoms, 12 bands, 598 irreducible k-points): 8 s on 4 vCPUs (Intel Xeon).", "Together these used 3.4 vCPU-hours."]}}